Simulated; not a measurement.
{"film": "amorphous In–Ga–Zn oxide (In:Ga:Zn = 4:2:3)", "defect": "one added H", "series": "Added H atoms in amorphous In–Ga–Zn oxide (In:Ga:Zn = 4:2:3), from site to site", "method": "Plane-wave PAW DFT in our DFT code, at the one k-point (¼, ¼, ¼) and at the film's own fixed lattice. r²SCAN found the structures, with the middle of a smooth cutoff at 330 eV in the searches and then at 540 eV. HSE06, DD-PBE0 and HISS are single points at those structures, at 510 eV. DD-PBE0 has 1/ε∞ = 0.267 of exact exchange, by the film's calculated ε∞, and HISS is a double range-separated hybrid. An even number of electrons was relaxed without spin, and then tested for a lower magnetic state in r²SCAN, but in the hybrids only at saddles with a narrow gap. \"HSE06, relaxed\" is no single point, but has each structure converged again in HSE06. At each charge DFT relaxed starting structures about the site, and for a full shell that stayed there a learned potential proposed more. The lowest form at the site was taken, which needn't be the lowest in the cell. Where hops were searched, it then settled, step by step, into any lower minimum that it reaches with its electrons kept, either over less than 0.2 eV or, if that minimum is no hop away, by a way no higher than its lowest hop. Values are for the settled form unless they say otherwise. H was searched throughout one sphere, of radius 3.5 Å about an O, so its forms lie at different places. At +1 it's a hydroxyl. At −1 it was searched as H⁻ on metal, and separately as a hydroxyl beside two electrons that metals trap within 4.2 Å of the H, and a level takes the lower of those in each method unless it says otherwise. That second search mostly began by drawing two metals together as the O between them made way. It had no learned potential, hops or settling, so how fast its form arises is unknown, and charge 0 wasn't started from it. A formation energy has the Fermi level at the conduction edge, counts O from ½O₂ and H from ½H₂ at rest, and has Kumagai and Oba's correction for a charge's images. A level (q/q′) is the Fermi level at which those charges tie. Levels are counted from the same method's conduction edge in the perfect cell, with its atoms at rest, so a negative one is in the gap and a positive one in the band. That edge is at Γ, from a 2×2×2 mesh. Electrons that spread over more than a quarter of the atoms are the band's, and give no value. Atoms' shares and charges, lengths and harmonic wavenumbers are r²SCAN's. A free energy adds the ideal gas and three modes for each atom that comes or goes, and no other change in the film's vibrations or edges. To see whether the glass itself had relaxed, each full shell's form was undone, with any missing O put back in the best of up to 25 holes. A form one hop away wasn't, and may include such a gain. It's the end of one of the lowest few hops, and others may end lower. In, Ga and Zn count as bonded to O within 2.65, 2.35 and 2.5 Å, and to H within 2.45, 2.2 and 2.25. A bond to O is broken or made if it passes that by 0.15 Å on both sides. Coordinates are in Å from the O, the vacant site, the H or the middle of two H.", "film's_making": "The film is modelled by 6 cubic, periodic and stoichiometric cells of 168 atoms, with no surface and no hydrogen of their own. A learned potential cooled each from a melt, at 10 K/ps from 1,900 to 700 K, at no pressure. 2 more of this film's cells were dropped for beginning to crystallise. r²SCAN relaxed the cells to zero pressure, though a cube keeps a shear stress of about 1 GPa, and aged them: it put a vacancy (neutral, and +2) or a proton at each O, or a hydride beside each metal atom, relaxed, undid that and relaxed again, and kept any form that was over 0.04 eV lower with no O–O or metal–metal bond. A wider search can still find lower ones. A sputtered or ALD film isn't made so, and its structure may differ.", "known_errors": "At 34 sites r²SCAN's search was repeated with twice the effort and another seed. Of their 60 forms, 49 kept their energy within 0.05 eV. Seven came out lower, by up to 0.4 eV (about 30% of r²SCAN's gap), and four higher, by up to 0.75. Forms in five compositions were relaxed again in cells eight times as large, in r²SCAN at the lower cutoff and with no new search. Some bare vacancies then gave their electrons to the band, and fell by 0.4 to 1.5 eV (30% of r²SCAN's gap or more), so the small cell can hold forms that a film wouldn't. They were all three neutral ones whose filled level lay within 0.3 eV of the conduction edge, three of 13 from there to 0.7, and seven of nine at +1 within 0.6, but none of 13 deeper forms. With electrons kept at the defect, 39 levels moved by 0.05 eV (root mean square; 4% of that gap), and 81 formation energies by 0.06, but 20 others, in which more than five atoms move over 0.5 Å, by 0.18 (15%). At the same structures, 16 r²SCAN levels differed in VASP by 0.04 eV, and 40 formation energies by 0.07 (root mean squares; 3 and 5% of the gap). From each method's conduction edge, 29 levels lay on average 0.57 eV higher in r²SCAN than in the RPA with G₀W₀'s edge, and 0.40 higher in HSE06 (19 and 14% of G₀W₀'s gap). DD-PBE0's and HISS's differed from the RPA's by 2 and 5% of it (root mean squares), though their gaps are 17% wider. Those tests were made before the hydroxyl was searched at −1. With about twice the starts its energy stayed within 0.05 eV at 17 of 24 sites, fell at six, by up to 0.3 eV (about 25% of r²SCAN's gap), and rose at one, by 0.4. A site then also starts from the whole cell's other minima, which lowered about one in eight, by a median of 0.3 eV and up to 1.2. Others may be missed by as much. In cells eight times as large, 20 forms with two electrons trapped beside one H were relaxed again too. Five of the nine whose filled level lay over r²SCAN's conduction edge or within 0.3 eV of it gave them to the band, but none of 11 deeper ones. With their electrons kept, their levels moved by 0.05 eV (root mean square; 3% of r²SCAN's gap). With the hydroxyl, 13 r²SCAN levels differed in VASP by 0.02 eV (2% of the gap), and 11 lay on average 0.57 eV over the RPA's, HSE06's 0.36 over, DD-PBE0's 0.04 under and HISS's 0.06 over (19, 12, 1 and 2% of G₀W₀'s gap). The correction for images puts its whole charge at the H, which by a model of two point charges lowers its level by about 0.02 eV.", "lab_check": "We found no measured thermodynamic level or formation energy of this defect in an amorphous film, so those and their trends with composition are unchecked. r²SCAN and HSE06 make H a shallow donor in crystalline ZnO, In₂O₃ and β-Ga₂O₃, as H or muonium is observed to be, while DD-PBE0 and HISS put its (+1/−1) level 0.3 eV under β-Ga₂O₃'s conduction edge. In dense amorphous InGaZnO₄ each method makes the lowest H⁺ stabler than the lowest H⁻ up to the conduction edge, in all eight cells, and in HSE06 no neutral atom was stable at any of 58 sites, as measured carriers and muons imply. A hydroxyl beside two trapped electrons, which was searched after that check, is stabler than the cell's lowest H⁺ at the edge in one of them in DD-PBE0 and HISS, and in none in r²SCAN or HSE06. With no bar set, H⁻'s filled level there (at the 50 or so sites where it stood out from the valence band) was on average 27% shallower in HSE06 than a measured state that grows with H but may be OH's, and 3 to 6% deeper in HISS and DD-PBE0. Five of hydrogen's harmonic wavenumbers in crystalline ZnO and In₂O₃ were 5.3% from measured ones in r²SCAN (root mean square, with the stretches' anharmonicity taken out), which just misses our bar of 5%. HSE06's gap of amorphous InGaZnO₄ is 21% under measured ones, and DD-PBE0's and HISS's are 8 to 9% over.", "cell": {"atoms": "In32 Ga16 Zn24 O96", "side_Å": 13.0, "film's_density_g/cm³": 6.04}, "site": "cell 3, site 149, an O that was chosen at random, apart from its cell's others", "cell's_gap_eV": {"r²SCAN": 1.14, "HSE06": 2.24, "DD-PBE0": 3.1, "HISS": 3.12, "HSE06, relaxed": 2.34}, "calculated_static_permittivity_in_the_correction": 13.1, "charges": [{"charge": "+1", "starting_structures": "62, of which 17 went to another place or bonding", "hydrogen_is": "a hydroxyl", "hydrogen": [{"nearest_O_Å": 0.994, "next_O_Å": 1.71, "between_those_O_Å": 2.68, "nearest_O's_metals": "Zn at 2.09 Å (5 O), In at 2.18 Å (6 O), In at 2.34 Å (6 O)", "Bader_charge_e": 0.61}], "from_the_chosen_site_Å": 2.89, "film's_change": {"furthest_move": "Zn by 1.34 Å", "move_over_0.5_Å": "3 Zn, 4 O and 1 In", "bonds_broken": "3 In–O and 2 Zn–O", "bonds_made": "2 In–O and 3 Zn–O"}, "atoms_within_3.5_Å_xyz": "H 0.00 0.00 0.00; O -0.14 0.79 -0.58; O 0.65 -1.34 0.83; Zn 0.97 0.02 2.11; In -1.15 -0.51 -2.24; In 1.81 1.76 -0.52; Zn -1.81 1.92 -0.05; O 1.38 1.80 1.66; O 2.55 -0.09 -1.43; In 1.64 -2.40 -0.70; O 0.47 -1.83 -2.40; O -2.09 -1.98 -1.09; O -2.55 0.89 -1.68; O -3.02 0.51 1.03", "H's_wavenumbers_cm⁻¹": [3140, 1130, 960], "formation_energy_eV": {"r²SCAN": -1.0, "HSE06": -0.92, "DD-PBE0": -0.57, "HISS": -0.67}, "of_which_the_images'_correction_in_r²SCAN_eV": 0.06}, {"charge": "0", "searched_without": "any start from the hydroxyl beside trapped electrons, which with one electron may be a form too, and the lowest", "starting_structures": "2, of which 1 trapped their charge elsewhere in the film and 1 gave electrons to the conduction band", "no_form": "r²SCAN found none here, and the hybrids weren't tried."}, {"charge": "−1", "searched_as": "H⁻ on metal", "starting_structures": "45, of which 9 went to another place or bonding and 10 gave electrons to the conduction band", "hydrogen_is": "H on metal", "hydrogen": [{"nearest_O_Å": 2.669, "its_metals": "Zn at 1.70 Å (3 O), Zn at 1.75 Å (3 O), In at 2.39 Å (5 O)", "Bader_charge_e": -0.47}], "from_the_chosen_site_Å": 2.86, "film's_change": {"furthest_move": "O by 2.03 Å", "move_over_0.5_Å": "2 O and 2 Zn", "bonds_broken": "1 In–O and 3 Zn–O", "bonds_made": "1 In–O and 3 Zn–O"}, "atoms_within_3.5_Å_xyz": "H 0.00 0.00 0.00; Zn 0.72 0.23 -1.52; Zn -0.07 1.25 1.23; In -1.53 -1.45 1.12; O -1.48 2.20 0.33; O 0.37 -2.37 1.37; O -1.44 -2.21 -0.83; O -0.99 0.09 2.62; O 1.60 -1.44 -1.94; O 1.79 1.84 -1.35; In 2.23 -1.54 1.66; O 1.48 2.30 1.63; Ga -2.92 1.24 -0.32; In 0.59 -3.03 -0.82; O 3.28 -0.19 0.39; O -2.68 0.46 -1.97; O -3.30 -0.08 0.96", "H's_wavenumbers_cm⁻¹": [1402, 1041, 561], "formation_energy_eV": {"r²SCAN": 0.52, "HSE06": 0.31, "DD-PBE0": -0.07, "HISS": -0.14, "HSE06, relaxed": 0.27}, "of_which_the_images'_correction_in_r²SCAN_eV": 0.11, "to_add_for_a_free_energy_eV": {"for its H, against 0.05 bar of H₂": {"100 °C": 0.3}}}, {"charge": "−1", "searched_as": "a hydroxyl beside two trapped electrons", "starting_structures": "98, of which 64 gave electrons to the conduction band, 6 went to another place or bonding and 6 trapped their charge elsewhere in the film", "hydrogen_is": "a hydroxyl", "hydrogen": [{"nearest_O_Å": 0.983, "next_O_Å": 1.88, "between_those_O_Å": 2.86, "nearest_O's_metals": "In at 2.14 Å (6 O), In at 2.20 Å (6 O)", "Bader_charge_e": 0.58}], "trapped_electrons": {"of_the_highest_filled_level": "In with 3 O has 23% (and gains 0.77 e), Zn with 3 O has 10% (and gains 0.17 e)", "closest_of_those_metals": "In–Zn at 2.67 Å, against 3.95 in the perfect film"}, "from_the_chosen_site_Å": 2.69, "film's_change": {"furthest_move": "In by 1.15 Å", "move_over_0.5_Å": "1 In", "bonds_broken": "1 In–O", "bonds_made": "1 Zn–O"}, "atoms_within_3.5_Å_xyz": "H 0.00 0.00 0.00; O 0.97 0.14 -0.03; O -1.87 -0.15 -0.05; Zn -1.52 0.49 -1.86; In 1.52 -1.45 -1.35; In 0.97 2.33 0.01; In -0.70 -1.90 1.72; O -0.54 -1.17 -2.39; O 0.12 -2.73 -0.20; O -0.44 2.16 -1.65; Zn -2.28 1.46 1.03; O -0.75 2.58 1.31; O -0.37 -0.08 3.00; In -1.65 -2.73 -1.41", "H's_wavenumbers_cm⁻¹": [3362, 1129, 852], "trapped_electrons'_Kohn–Sham_level_eV": {"r²SCAN": 0.0, "HSE06": -0.51, "DD-PBE0": -1.26, "HISS": -0.92, "HSE06, relaxed": -0.65}, "formation_energy_eV": {"r²SCAN": 0.6, "HSE06": 0.34, "DD-PBE0": -0.01, "HISS": 0.12, "HSE06, relaxed": 0.3}, "of_which_the_images'_correction_in_r²SCAN_eV": 0.1, "to_add_for_a_free_energy_eV": {"for its H, against 0.05 bar of H₂": {"100 °C": 0.45}}, "relaxed_at_+1,_in_r²SCAN_at_the_lower_cutoff": {"over_the_form_given_at_+1_eV": 0.7, "film's_furthest_atom_from_its_first_place_Å": 1.02}}], "level_(+1/−1)_from_the_conduction_edge_eV": {"r²SCAN": 0.76, "HSE06": 0.62, "DD-PBE0": 0.25, "HISS": 0.27}, "that_level_with_each_form_at_−1_eV": {"searched as H⁻ on metal": {"r²SCAN": 0.76, "HSE06": 0.62, "DD-PBE0": 0.25, "HISS": 0.27}, "searched as a hydroxyl beside two trapped electrons": {"r²SCAN": 0.8, "HSE06": 0.63, "DD-PBE0": 0.28, "HISS": 0.4}}, "stable_charge_at_the_conduction_edge,_before_any_hop": {"r²SCAN": "+1", "HSE06": "+1", "DD-PBE0": "+1", "HISS": "+1"}, "those_methods_agree_on_it": true, "notes": ["At charge +1, relaxing in HSE06 led to another structure, with a move of 0.6 Å, so that has no value.", "At charge +1, the film doesn't go back once the defect is undone, but in r²SCAN stays 0.13 eV over where it began.", "In the first form at −1, the film doesn't go back once the defect is undone, but in r²SCAN stays 0.15 eV over where it began.", "In the second form at −1, in r²SCAN, the highest filled level lies over the conduction edge or within 0.3 eV of it, so in a larger cell the band may take its electrons."], "note_on_the_runs": "A run of rough relaxations has up to four, with the time of all and the steps of the longest.", "run_times": ["rough r²SCAN relaxations of a search, in our DFT code, 35 runs (168 to 169 atoms): 59 to 630 s each on 8 vCPUs (AMD EPYC).", "relaxations with a learned potential, and not DFT, 2 runs (169 atoms): 4 to 6 s each on one shared H100.", "r²SCAN relaxation and single point, in our DFT code, 7 runs (168 to 169 atoms): 205 to 676 s each on 8 vCPUs (AMD EPYC, Intel Xeon).", "single points in HSE06, DD-PBE0, HISS, with the search for lower states, in our DFT code, 3 runs (168 to 169 atoms): 39 to 58 s each on one H200.", "HSE06 relaxation and single point, in our DFT code, 3 runs (168 to 169 atoms): 22 to 24 s each on one H200.", "r²SCAN force constants by finite differences, in our DFT code, 3 runs (169 atoms): 281 to 972 s each on 8 vCPUs (AMD EPYC, Intel Xeon).", "the molecule H₂ in each method, in our DFT code (2 atoms): 179 s on 8 vCPUs (AMD EPYC).", "rough r²SCAN relaxations of a search, in our DFT code, 27 runs (168 to 169 atoms): 242 to 1,879 s each on 4 vCPUs (AMD EPYC, Intel Xeon).", "single points in HSE06, DD-PBE0, HISS, with the search for lower states, in our DFT code (169 atoms): 43 s on one H100.", "HSE06 relaxation and single point, in our DFT code (169 atoms): 24 s on one H100.", "single points in r²SCAN, HSE06, DD-PBE0, HISS, with the search for lower states, in our DFT code (168 atoms): 120 s on one H200.", "single points in HSE06, with the search for lower states, in our DFT code (168 atoms): 36 s on one H200."]}